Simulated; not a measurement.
{"formula": "Th2Au", "space_group": "I4/mcm", "property": "optical response and colour of a metal", "method": {"name": "r²SCAN", "program": "dft", "known_error": "In our tests on 21 metals, its reflectance near 633 nm missed the measured one by 4 percentage points in the median, but by 19 to 28 in copper, TiN and AuAl₂, and in an earlier test by 38 in VN."}, "notes": ["The spectrum is that of independent particles, without local fields or spin–orbit coupling. The free electrons' damping isn't calculated, but taken as 0.1 eV. The transitions between bands are smeared by 0.1 eV, and their lifetimes, which would smooth peaks and dips, are left out.", "A reflectance is a flat surface's at normal incidence, and the colour is that of its mirror reflection in daylight. They and ε are means over polarisations. The film is free-standing and has that mean ε, and the sunlight is AM1.5G. The sphere is far smaller than the wavelength, and a value for a range is a mean over photon energy.", "r²SCAN puts the filled d bands of Au too high, so any transitions from them begin too low, in a true metal by some tenths of an eV.", "The lowest plasmon is taken as the first energy at which ε₁ rises through zero with an ε₂ under 2, or under 5 if that zero is sharp. The strongest peak of energy loss can lie far higher. Over 8 eV ε₁ often grazes zero, so the plasmon can be many eV wide, and another zero could have counted. Its energy hasn't been tested against measurement."], "values": {"unscreened_plasma_energy_of_free_electrons_eV": 3.93, "least_unscreened_plasma_energy_over_polarisations_eV": 3.67, "polarisation_of_plasmon_and_onset": "along c", "lowest_plasmon_eV": 13.02, "interband_onset_eV": null, "reflectance_percent": {"450 nm": 71, "550 nm": 75, "633 nm": 74, "650 nm": 74}, "permittivity_at_633_nm": {"ε1": -20, "ε2": 26}, "interband_ε2": {"0.5 eV": 160, "0.75 eV": 81, "1 eV": 66, "1.25 eV": 51, "1.5 eV": 38, "2 eV": 25, "3 eV": 7.9, "5 eV": 6.6}, "plasmonic_quality_−ε1/ε2_at_633_nm": 0.77, "colour_CIELAB": {"L*": 89, "a*": 0, "b*": 2, "C*": 2}, "sunlight_absorbed_by_an_opaque_piece_percent": 25, "daylight_through_a_10_nm_film_percent": 18, "width_of_hyperbolic_range_eV": 0.0, "absorption_of_a_small_sphere_in_water_um2_per_um3": {"400 to 700 nm": 13, "700 to 1350 nm": 2.7}, "mean_interband_ε2_from_800_to_2500_nm": 71}, "structure": {"cell": {"a": 7.461, "c": 6.03}, "sites": [["Th", "8h", 0.1573, 0.6573, 0], ["Au", "4a", 0, 0, 0.25]], "relaxed_in": "r²SCAN", "starting_structure": "a measured one from the Crystallography Open Database"}, "ground_state": {"method": "r²SCAN", "program": "dft", "energy_above_hull_meV_per_atom": 0, "magnetic_order": "none"}, "notes_on_the_results": {"notes": ["The free electrons' plasma energy is 3.93 eV (3.7 across c and 4.4 along c). The plasmon is given for light polarised along c, where the crystal conducts best. With the transitions between bands, the lowest plasmon lies at 13.02 eV, where that polarisation's ε₁ rises through zero and ε₂, with the free electrons' part, is 0.63.", "Up to 8 eV, the mean ε₂ of the transitions between bands has a local peak of 7.0 at 4.8 eV. For light polarised along c, the ε₂ of the transitions between bands is already over 1 at 0.3 eV, the lowest energy that is looked at, so no onset is given. A clear window, in which it stays under 1 just above the plasmon, is looked for only where the plasmon lies under 5 eV.", "At 633 nm, depending on the polarisation, it reflects 73% across c and 76% along c, a contrast of 3 points.", "Between 0.5 and 5 eV, a small sphere of it in water absorbs with its most prominent peak at 3.98 eV, where its cross-section for each volume is 78 μm² per μm³ and ε is −2.3 + 5.1i for the polarisation that absorbs most. The sphere's plasmon needs ε₁ near −3.5 and a small ε₂."]}, "run_times": {"this_property": ["r²SCAN single point with independent-particle optics (6 atoms, 7×7×7 k-mesh, 95 empty bands): 16 min on 4 vCPUs (AMD EPYC)."]}}